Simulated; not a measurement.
{"formula": "FeTiO3", "space_group": "Cmcm", "property": "Bader charges", "method": {"name": "r²SCAN+U (U = 2.5 eV on Fe and 1.4 eV on Ti), with Bader's analysis of the density", "program": "our DFT code", "known_error": "In our tests on over 100 crystals, our DFT code's and VASP's mean charges of an element differed by 0.01 e in the median, and by about 0.3 e at most, in perchlorates, where our DFT code's match a calculation with all the electrons."}, "notes": ["Sites are numbered by element in the order of the structure's list, and are given only where an element's atoms differ by 0.05 e or more.", "A Bader charge is not an oxidation state: in a salt it's usually smaller, and in an alloy it also counts how the atoms share the space.", "Our own script averages the atoms' charges, and gives any maximum of the density on a bond between two like atoms of a non-metal or metalloid to those atoms.", "The remaining notes are on the crystal's structure and ground state.", "In our tests on oxides, the gap in r²SCAN with a U missed measured ones by 0.5 eV on average, and was about as often too wide as too narrow.", "r²SCAN+U can choose the wrong magnetic order, or give one to a crystal that really has none."], "caution": "The crystal's structure or ground state is in some doubt; see the notes after the results.", "values": {"mean_charges_e": {"Fe": 1.49, "Ti": 2.31, "O": -1.27}, "charges_of_unlike_sites_e": {"O1": -1.17, "O2": -1.32}, "mean_basin_volumes_Å3": {"Fe": 11.9, "Ti": 7.8, "O": 17.1}}, "structure": {"cell": {"a": 5.331, "b": 10.402, "c": 5.334}, "sites": [["Fe", "4c", 0, 0.0875, 0.25], ["Ti", "4c", 0, 0.4348, 0.25], ["O", "4c", 0, 0.2695, 0.25], ["O", "8e", 0.2625, 0, 0]], "relaxed_in": "r²SCAN+U (U = 2.5 eV on Fe and 1.4 eV on Ti)", "starting_structure": "a calculated one from the Materials Project"}, "ground_state": {"method": "r²SCAN+U", "program": "our DFT code", "energy_above_hull_meV_per_atom": 76, "magnetic_order": "antiferromagnetic"}, "notes_on_the_results": {"notes": ["The basins leave out 4% of the cell, where the density is under 0.001 electrons per bohr³.", "The remaining notes are on the crystal's structure and ground state.", "The crystal's relaxation began in space group P-1 with 10 atoms in the primitive cell, and ended within 0.03 Å of the higher symmetry of space group Cmcm.", "The crystal lies 76 meV per atom above another structure of this formula, one from the Materials Project in space group P-1."]}, "run_times": {"this_property": ["Our DFT code, r²SCAN+U single point with Bader charges (20 atoms, 144 k-points, spin-polarised): 76 s on 16 vCPUs (Intel Xeon)."]}}